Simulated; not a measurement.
{"material": "amorphous SiO₂/largely crystalline HfO₂ with an oxide layer of 50% Li and 50% Sn, at 3.6×10¹⁴ cations/cm²", "family": "thinner and thicker dipole layers between amorphous silica and largely crystalline hafnia", "design": {"dopant": "Sn", "codopant": "Li", "share": 50, "cations": 4}, "added_cations_1e14_per_cm2": {"Li": 1.81, "Sn": 1.81}, "method": "Learned potentials made this structure. NEP89 quenched the two films, and PET-MAD relaxed them, and then, with every mass set to 25 u, melted the middle of the stack at 5000 K, held it at 3200 K for 4.5 ps, cooled it to 1400 K in 9 ps and then to 100 K, and relaxed it. r²SCAN at 500 eV (PAW, Γ point, dipole correction) then relaxed it for up to 12 steps, towards 0.12 eV/Å. Atoms tagged 0 stayed where the potentials put them, and those tagged 2 moved as one body. The undoped stacks' and crystalline oxides' values were calculated beforehand in the DFT code, with the same PAW files. A threshold shift is the vacuum step of a blank, which is the same stack with a layer of HfO₂, less this stack's. The blank's layer has as many cations as this one. What HSE06 adds to the blank is taken from a blank with eight. No cell was tested for whether bonds still join the silica to the hafnia.", "check_against_measurements": "At this dose the method failed its check. With La, Al and Y, mean shifts from the blank were 0.165 V off, where predicting no shift gives 0.166, though the three came out in the measured order. From the stack with no layer, which wasn't the check's zero, they were 0.05 V off. The measured values were interpolated or scaled from other doses, and the other elements and quantities are unchecked at this one. No measured shift was compared for Li. No measured shift was compared for Sn.", "limits": "There is no silicon channel, gate metal or fixed charge, and the layer was put at the interface by hand. The potentials have no explicit long-range electrostatics. PET-MAD's energies favour large dipoles more than r²SCAN's do, so it probably exaggerates differences between layers. The slab's free faces can set its gap. The melt's height is fixed by an assumed volume for each oxide, which the added thickness mostly repeats.", "note": "This is one small glass. Its step scatters from glass to glass by 0.6 to 1.2 V, depending on the layer, so only the mean of many is a prediction. A state's shares are as the DFT code divides it among the atoms, and another division would give other shares.", "zero_of_the_shifts": "The blank only adds HfO₂ to HfO₂, which should shift nothing, yet its vacuum step lies 0.21 ± 0.05 V from that of the stack with no layer, for an unknown cause. So the zero of these shifts is unsure by about that much, and those from the blank were mostly more negative than the measured ones.", "threshold_shift_of_all_cells_V": {"mean": -0.306, "standard_error": 0.077, "cells": 124, "mean_from_the_stack_with_no_layer": -0.094}, "r2SCAN": {"vacuum_step_hafnia_less_silica_eV": -1.584, "slab_gap_eV": 2.965, "highest_filled_state_shares": {"Si": 0.03, "O": 0.94, "Hf": 0.0, "Li": 0.02, "Sn": 0.0}, "lowest_empty_state_shares": {"Si": 0.01, "O": 0.54, "Hf": 0.23, "Li": 0.01, "Sn": 0.22}, "threshold_shift_V": 0.982, "largest_force_left_eV_per_angstrom": 0.076, "dopants": {"Li": {"effective_coordination_number": 2.04, "oxygen_bond_angstrom": 1.918, "share_of_its_oxygens_on_Si": 0.6, "share_of_its_oxygens_on_Hf": 0.6}, "Sn": {"effective_coordination_number": 4.93, "oxygen_bond_angstrom": 2.014, "share_of_its_oxygens_on_Si": 0.3, "share_of_its_oxygens_on_Hf": 0.7}}, "Si_O_Si_bridges": 43, "oxygens_on_one_Si": 9, "O_O_bonds": 0}, "structure_from_the_learned_potentials": {"cell_angstrom": [10.5, 10.5, 28.0], "elements": "Si Si O O O O O Si O O Si O O O Si O O O Si O O Si Si O O O O Si O O O O Si O Si O Si O Si O O O O O Si O Si Si Si O O Si Si O O O O O O Si O O O O O Si O Si Si O Si O O O O Hf O Hf Hf Hf O O O O O O Hf Hf Hf O O O Hf Hf Hf O O O O O Hf O O O O Hf Hf O O Hf O Hf O O O Hf Hf O O O Hf Hf O O Hf O Hf Hf O Hf O Hf O O O O O O O O O O O O O O O Li Li Sn O O Sn", "tags": "000111010100000011001001000110110001111011011111100000000101101100010110222122122112112112122112112122221111222212121212121111222122111111112222111111111", "positions_angstrom": [[7.484, 8.54, 6.45], [7.099, 0.85, 6.439], [1.597, 6.34, 6.108], [5.656, 0.425, 12.329], [5.764, 4.715, 12.336], [8.244, 0.33, 11.904], [4.735, 9.194, 9.117], [1.936, 9.207, 11.906], [6.748, 2.186, 5.572], [10.234, 1.856, 11.474], [2.865, 2.581, 6.575], [6.34, 3.605, 7.683], [8.898, 7.745, 6.497], [1.711, 3.65, 6.138], [1.023, 4.974, 6.749], [5.766, 0.5, 7.338], [4.609, 7.202, 13.644], [9.789, 7.154, 12.782], [5.43, 6.338, 6.214], [4.28, 2.982, 5.935], [6.669, 2.497, 11.184], [6.027, 9.98, 8.589], [9.657, 0.68, 8.269], [1.013, 4.99, 13.032], [5.428, 6.012, 7.829], [2.886, 7.628, 8.065], [1.308, 4.886, 8.351], [4.086, 2.638, 14.411], [1.019, 6.456, 10.79], [9.919, 5.189, 6.558], [6.675, 0.258, 9.822], [4.926, 1.364, 14.954], [6.574, 5.019, 8.466], [10.076, 2.051, 9.063], [5.82, 3.424, 6.142], [1.809, 2.95, 10.384], [6.855, 0.902, 11.259], [4.77, 4.046, 14.78], [3.118, 7.558, 14.21], [6.456, 7.503, 5.784], [3.823, 1.222, 10.451], [10.114, 4.423, 10.156], [7.07, 8.876, 7.998], [2.051, 7.883, 12.91], [5.818, 3.89, 11.006], [6.673, 4.832, 10.021], [0.514, 6.298, 12.373], [4.04, 0.925, 12.039], [9.777, 0.3, 11.212], [3.097, 2.569, 8.174], [2.08, 8.963, 5.979], [1.762, 10.338, 6.809], [2.645, 7.499, 6.46], [8.332, 1.097, 7.459], [2.472, 10.2, 8.253], [7.482, 9.965, 5.638], [10.321, 6.966, 8.508], [2.486, 8.799, 10.445], [4.007, 6.961, 5.771], [0.443, 5.72, 9.488], [2.997, 10.302, 12.508], [2.395, 1.121, 6.054], [9.555, 10.273, 9.65], [4.395, 3.691, 10.234], [0.201, 0.15, 7.138], [9.241, 6.435, 7.387], [7.943, 5.784, 8.078], [0.19, 2.894, 10.286], [3.154, 8.936, 8.987], [0.426, 9.837, 11.863], [3.261, 2.631, 9.778], [5.884, 4.93, 5.486], [5.577, 4.178, 20.498], [5.58, 7.678, 20.491], [8.105, 0.685, 20.692], [10.459, 7.632, 18.373], [8.102, 7.683, 20.689], [4.321, 0.678, 22.075], [5.692, 0.653, 18.387], [9.571, 4.18, 22.087], [2.851, 7.675, 20.682], [2.625, 6.232, 15.009], [1.313, 7.716, 16.895], [0.33, 0.691, 20.493], [2.645, 2.685, 15.129], [1.388, 5.914, 18.822], [4.322, 4.176, 22.08], [8.174, 2.48, 16.835], [2.652, 9.248, 17.058], [5.611, 2.43, 22.455], [7.342, 6.072, 14.9], [0.326, 4.178, 20.504], [9.571, 7.681, 22.076], [7.89, 5.932, 16.898], [10.46, 4.23, 18.362], [3.171, 2.424, 22.509], [1.827, 0.66, 16.998], [9.17, 4.255, 16.689], [0.362, 9.433, 22.438], [6.818, 0.542, 16.697], [1.739, 9.429, 20.97], [0.329, 7.677, 20.493], [2.855, 0.681, 20.684], [3.172, 9.426, 22.496], [9.279, 5.93, 18.586], [0.163, 0.647, 18.306], [5.494, 3.999, 18.353], [6.699, 4.072, 16.831], [8.421, 5.936, 22.508], [9.574, 0.682, 22.078], [5.582, 0.688, 20.496], [1.735, 2.428, 20.983], [1.459, 9.389, 18.851], [5.61, 9.429, 22.442], [3.745, 4.491, 17.556], [6.987, 5.931, 20.98], [2.62, 2.618, 17.158], [8.102, 4.182, 20.701], [3.815, 7.312, 17.557], [3.172, 5.931, 22.506], [5.518, 7.874, 18.388], [6.99, 9.433, 20.979], [1.485, 2.502, 18.842], [7.777, 9.462, 14.749], [6.75, 0.654, 14.551], [6.841, 2.392, 18.802], [4.32, 7.676, 22.07], [1.734, 5.926, 20.983], [8.424, 9.432, 22.507], [2.444, 5.957, 16.984], [0.361, 5.933, 22.454], [6.987, 2.432, 20.985], [6.783, 7.856, 16.915], [9.518, 2.415, 18.454], [4.354, 9.703, 18.037], [6.755, 9.472, 18.936], [6.424, 5.923, 18.679], [9.237, 7.522, 16.581], [9.432, 9.4, 18.432], [9.401, 0.667, 16.672], [8.423, 2.431, 22.514], [5.61, 5.93, 22.447], [0.363, 2.428, 22.457], [2.851, 4.177, 20.698], [3.902, 2.337, 12.802], [1.286, 4.207, 16.793], [7.861, 2.157, 14.843], [8.585, 7.574, 14.073], [1.444, 4.202, 14.554], [8.272, 9.358, 16.697], [4.368, 2.147, 18.056], [3.138, 8.871, 15.154], [5.68, 5.595, 14.038]]}, "structure_after_r2SCAN": {"cell_angstrom": [10.5, 10.5, 28.0], "elements": "Si Si O O O O O Si O O Si O O O Si O O O Si O O Si Si O O O O Si O O O O Si O Si O Si O Si O O O O O Si O Si Si Si O O Si Si O O O O O O Si O O O O O Si O Si Si O Si O O O O Hf O Hf Hf Hf O O O O O O Hf Hf Hf O O O Hf Hf Hf O O O O O Hf O O O O Hf Hf O O Hf O Hf O O O Hf Hf O O O Hf Hf O O Hf O Hf Hf O Hf O Hf O O O O O O O O O O O O O O O Li Li Sn O O Sn", "tags": "000111010100000011001001000110110001111011011111100000000101101100010110222122122112112112122112112122221111222212121212121111222122111111112222111111111", "positions_angstrom": [[7.484, 8.54, 6.45], [7.099, 0.85, 6.439], [1.597, 6.34, 6.108], [5.541, 0.454, 12.345], [5.658, 4.706, 12.349], [8.189, 0.303, 11.882], [4.735, 9.194, 9.117], [1.847, 9.114, 11.874], [6.748, 2.186, 5.572], [10.18, 1.838, 11.473], [2.865, 2.581, 6.575], [6.34, 3.605, 7.683], [8.898, 7.745, 6.497], [1.711, 3.65, 6.138], [1.023, 4.974, 6.749], [5.766, 0.5, 7.338], [4.249, 7.038, 13.81], [9.623, 7.024, 12.862], [5.43, 6.338, 6.214], [4.28, 2.982, 5.935], [6.629, 2.5, 11.231], [6.027, 9.98, 8.589], [9.657, 0.68, 8.269], [0.902, 4.887, 12.874], [5.428, 6.012, 7.829], [2.886, 7.628, 8.065], [1.308, 4.886, 8.351], [3.619, 2.494, 14.397], [0.879, 6.502, 10.788], [9.919, 5.189, 6.558], [6.609, 0.276, 9.844], [4.404, 1.187, 14.938], [6.574, 5.019, 8.466], [10.076, 2.051, 9.063], [5.82, 3.424, 6.142], [1.775, 2.936, 10.383], [6.797, 0.906, 11.29], [4.315, 3.901, 14.741], [2.738, 7.418, 14.274], [6.456, 7.503, 5.784], [3.73, 1.156, 10.433], [10.083, 4.411, 10.133], [7.07, 8.876, 7.998], [1.834, 7.776, 12.873], [5.775, 3.883, 11.015], [6.625, 4.829, 10.029], [0.37, 6.248, 12.353], [3.893, 0.854, 12.018], [9.716, 0.284, 11.199], [3.097, 2.569, 8.174], [2.08, 8.963, 5.979], [1.762, 10.338, 6.809], [2.645, 7.499, 6.46], [8.332, 1.097, 7.459], [2.472, 10.2, 8.253], [7.482, 9.965, 5.638], [10.321, 6.966, 8.508], [2.453, 8.744, 10.425], [4.007, 6.961, 5.771], [0.41, 5.707, 9.477], [2.961, 10.139, 12.504], [2.395, 1.121, 6.054], [9.515, 10.266, 9.633], [4.36, 3.633, 10.255], [0.201, 0.15, 7.138], [9.241, 6.435, 7.387], [7.943, 5.784, 8.078], [0.16, 2.886, 10.302], [3.154, 8.936, 8.987], [0.369, 9.804, 11.825], [3.219, 2.595, 9.778], [5.884, 4.93, 5.486], [4.925, 4.04, 20.526], [4.927, 7.541, 20.519], [7.452, 0.547, 20.72], [9.87, 7.503, 18.396], [7.449, 7.545, 20.717], [3.668, 0.54, 22.103], [5.071, 0.515, 18.412], [8.918, 4.043, 22.115], [2.198, 7.537, 20.71], [2.13, 6.123, 15.04], [0.711, 7.586, 16.893], [-0.322, 0.553, 20.522], [2.17, 2.571, 15.104], [0.779, 5.78, 18.841], [3.67, 4.038, 22.109], [7.577, 2.343, 16.91], [2.051, 9.113, 17.076], [4.958, 2.292, 22.483], [6.956, 5.909, 14.966], [-0.326, 4.041, 20.532], [8.918, 7.544, 22.104], [7.308, 5.788, 16.988], [9.877, 4.085, 18.386], [2.519, 2.286, 22.538], [1.224, 0.526, 17.003], [8.58, 4.1, 16.759], [-0.29, 9.295, 22.466], [6.224, 0.396, 16.746], [1.086, 9.291, 20.999], [-0.324, 7.539, 20.521], [2.202, 0.544, 20.713], [2.519, 9.288, 22.524], [8.684, 5.796, 18.63], [-0.433, 0.519, 18.332], [4.874, 3.863, 18.374], [6.101, 3.956, 16.873], [7.768, 5.799, 22.537], [8.922, 0.544, 22.106], [4.929, 0.551, 20.524], [1.082, 2.291, 21.012], [0.844, 9.25, 18.871], [4.958, 9.292, 22.471], [3.146, 4.357, 17.552], [6.334, 5.793, 21.008], [2.019, 2.484, 17.131], [7.45, 4.044, 20.729], [3.172, 7.182, 17.64], [2.52, 5.793, 22.534], [4.896, 7.734, 18.42], [6.337, 9.295, 21.007], [0.886, 2.373, 18.848], [7.267, 9.328, 14.803], [6.247, 0.513, 14.586], [6.212, 2.256, 18.832], [3.667, 7.538, 22.098], [1.082, 5.788, 21.011], [7.771, 9.294, 22.535], [1.845, 5.825, 16.999], [-0.291, 5.795, 22.483], [6.334, 2.294, 21.014], [6.173, 7.695, 16.951], [8.91, 2.276, 18.523], [3.749, 9.566, 18.046], [6.129, 9.331, 18.964], [5.805, 5.785, 18.727], [8.651, 7.396, 16.644], [8.821, 9.268, 18.481], [8.803, 0.536, 16.737], [7.77, 2.293, 22.542], [4.958, 5.792, 22.475], [-0.29, 2.29, 22.486], [2.199, 4.04, 20.726], [3.56, 2.232, 12.778], [0.695, 4.071, 16.79], [7.303, 2.036, 14.912], [8.35, 7.344, 14.162], [1.09, 4.126, 14.456], [7.66, 9.21, 16.758], [3.765, 2.01, 18.022], [2.667, 8.73, 15.213], [5.32, 5.418, 14.086]]}, "run_times": ["melt and quench of 2 cells with the learned potential PET-MAD, 64 runs (153 atoms): 2,410 to 6,810 s each on 4 vCPUs (AMD EPYC, Intel Xeon).", "r²SCAN relaxation, 128 runs (153 atoms): 100 to 807 s each on 16 vCPUs (AMD EPYC, Intel Xeon).", "HSE06 single point, 4 runs (153 atoms): 536 to 932 s each on 16 vCPUs (AMD EPYC, Intel Xeon)."]}